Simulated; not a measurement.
{"material": "amorphous Si₅₃Zn₃₈B₉ oxide", "family": "silicate glasses and oxynitrides", "design": {"base": "Si", "second": "Zn", "second_percent": 38, "third": "B", "third_percent": 9, "fourth": null, "fourth_percent": 0, "nitrogen": 0}, "nominal_atomic_percent": {"B": 3.5, "O": 61.17, "Si": 20.58, "Zn": 14.76}, "method": "One cell of this glass, which learned potentials quenched from the melt and DFT then relaxed. One cell's values scatter about the glass's. Springs kept the hot anions from pairing. So fast a quench leaves more disorder than a real glass has, and the composition may really crystallise or unmix. VASP then calculated the cells in r²SCAN+rVV10 at one k-point, without spin. A learned potential proposes how the ions follow a strain or a field, and directions in which it slides are pinned. That can leave one cell's modulus a fifth too high. The moduli are Voigt's averages, an upper bound. Neighbours are counted within 1.32 times the cation's usual distance to its three nearest anions, and their means are over the cations. The mean bond length averages each kind of bond's median. The formation energy is from the elements' crystals and molecules, with no correction. The electrons' responses are plain r²SCAN's. The spectrum is of independent electrons on a finer mesh, with the empty bands raised by HSE06's shift. Tauc's line is fitted where α is 30,000 to 200,000 per cm, and no gap is given where it ends well below the cells' lowest transitions. The index is at 633 nm, from ε∞ in a finite field, with that spectrum's dispersion.", "check_against_measurements": {"summary": "Against measurements on dense films and bulk glasses of oxides and oxynitrides, this method's mean error, and its root-mean-square error in a change, were: density 1% low and 5% (45 cases); Young's modulus 18% low and 21% (29 cases); index 1% high and 3% (34 cases); dielectric constant κ 3% low and 37% (76 cases); Tauc gap 13% low and 23% (31 cases, and 1 with no value). Over amorphous materials of all sorts, they were 1% high and 2% for 50 bond lengths, and 1% high and 13% for 53 coordination numbers. No formation energy or thermal conductivity was compared.", "properties": {"density": {"bar": "met", "least_change_taken_as_resolved": "12%"}, "Young's modulus": {"bar": "missed, with an error in a change of 21% (23% among films), against a bar of 11% and 64% for predicting no change", "least_change_taken_as_resolved": "26%"}, "refractive index": {"bar": "missed, with an error in a change of 4.1% among films, against a bar of 3.5% and 19% for predicting no change", "least_change_taken_as_resolved": "7%"}, "dielectric constant κ": {"bar": "missed, with an error in a change of 37% (45% among films), against a bar of 15% and 90% for predicting no change", "least_change_taken_as_resolved": "57%"}, "Tauc gap": {"bar": "missed, with an error in a change of 23%, against a bar of 9% and 39% for predicting no change", "least_change_taken_as_resolved": "26%"}, "mean bond length": {"bar": "missed, with an error in a change of 2.7% among films, against a bar of 2% and 22% for predicting no change", "least_change_taken_as_resolved": "4%"}, "mean coordination number": {"bar": "missed, with an error in a change of 13% (15% among films), against a bar of 10% and 69% for predicting no change", "least_change_taken_as_resolved": "17%"}}}, "atoms_in_the_cell": {"B": 4, "O": 63, "Si": 21, "Zn": 15}, "density_g_per_cm3": 3.34, "youngs_modulus_gpa": 78.971, "mean_coordination": 4.0, "mean_bond_length_angstrom": 1.755, "formation_energy_ev_per_atom": -2.516, "static_dielectric_constant": 6.38, "refractive_index": 1.631, "bulk_modulus_gpa": 51.625, "shear_modulus_gpa": 31.714, "electronic_dielectric_constant": 2.618, "hse06_gap_between_levels_at_gamma_ev": 4.86, "failures": [], "structure_from_the_learned_potential": {"cubic_cell_side_angstrom": 10.931, "positions_angstrom": {"B": [[6.449, 9.759, 10.344], [5.843, 8.823, 6.43], [4.5, 0.312, 10.296], [8.48, 4.85, 8.942]], "O": [[6.521, 9.906, 6.86], [4.979, 6.5, 4.03], [6.15, 10.09, 3.286], [4.464, 8.752, 6.227], [7.672, 2.263, 3.712], [5.842, 4.335, 4.376], [3.597, 9.642, 3.622], [10.854, 1.998, 2.188], [4.725, 1.561, 10.772], [8.321, 9.001, 2.149], [8.314, 5.859, 6.157], [1.01, 6.523, 10.002], [1.949, 7.547, 3.213], [10.241, 7.327, 2.56], [6.148, 9.565, 0.741], [6.514, 7.64, 6.231], [8.335, 6.719, 0.615], [1.755, 0.574, 7.076], [7.491, 9.228, 9.715], [0.865, 9.892, 1.647], [1.143, 4.364, 2.44], [3.261, 4.524, 4.503], [1.266, 3.461, 0.063], [4.889, 0.933, 4.776], [3.372, 3.15, 1.563], [6.983, 3.016, 6.668], [3.128, 2.776, 6.372], [0.302, 6.534, 7.45], [5.552, 10.575, 9.654], [2.743, 8.17, 0.081], [9.574, 5.618, 9.351], [7.799, 1.009, 8.252], [8.646, 7.929, 7.833], [2.925, 8.846, 8.424], [7.631, 0.603, 1.666], [7.297, 5.501, 8.881], [9.559, 2.137, 6.655], [3.576, 6.236, 9.262], [0.074, 6.467, 4.806], [8.636, 3.523, 8.688], [9.598, 0.066, 4.275], [5.863, 5.329, 1.695], [4.813, 5.461, 6.601], [4.173, 0.698, 2.216], [3.302, 10.639, 10.455], [7.773, 5.858, 3.303], [10.055, 8.473, 0.201], [0.939, 9.837, 9.88], [10.869, 1.866, 9.411], [8.376, 3.104, 1.139], [2.754, 5.602, 0.79], [10.034, 3.679, 4.056], [4.177, 0.758, 7.696], [9.949, 10.242, 6.805], [8.807, 8.464, 5.264], [0.752, 4.275, 8.602], [0.255, 9.05, 4.531], [5.909, 2.613, 1.908], [1.189, 4.528, 6.023], [9.903, 0.13, 0.47], [1.453, 2.555, 4.295], [2.506, 2.394, 8.904], [2.457, 6.933, 5.981]], "Si": [[2.179, 4.168, 1.211], [7.446, 2.155, 2.114], [4.706, 10.845, 3.56], [9.192, 7.824, 1.42], [1.06, 6.131, 6.084], [4.604, 5.219, 5.039], [0.425, 7.646, 3.697], [1.113, 2.971, 9.463], [10.912, 9.85, 0.259], [2.492, 9.36, 9.859], [8.235, 2.411, 7.556], [7.089, 10.031, 1.986], [8.143, 7.464, 6.383], [2.237, 3.552, 5.292], [6.195, 5.575, 3.212], [2.594, 6.576, 10.443], [2.879, 1.671, 7.512], [9.87, 9.715, 5.274], [4.506, 2.039, 1.386], [0.19, 5.752, 8.861], [0.368, 3.16, 3.206]], "Zn": [[6.003, 0.577, 7.806], [3.225, 10.067, 6.963], [7.696, 4.999, 1.187], [10.493, 0.133, 2.567], [8.288, 9.895, 7.947], [9.927, 2.035, 0.306], [2.521, 9.05, 2.086], [6.122, 2.365, 4.925], [9.251, 1.965, 4.776], [3.674, 7.009, 7.56], [3.495, 7.924, 4.55], [10.819, 0.864, 7.613], [9.167, 5.318, 4.501], [8.099, 7.313, 9.617], [6.649, 5.002, 7.074]]}}, "structure_relaxed_by_dft": {"cubic_cell_side_angstrom": 10.924, "positions_angstrom": {"B": [[6.43, 9.753, 10.347], [5.855, 8.812, 6.422], [4.477, 0.336, 10.287], [8.477, 4.85, 8.945]], "O": [[6.535, 9.907, 6.831], [4.976, 6.501, 4.04], [6.13, 10.069, 3.3], [4.474, 8.736, 6.217], [7.665, 2.263, 3.718], [5.846, 4.335, 4.383], [3.569, 9.642, 3.619], [10.841, 1.995, 2.178], [4.694, 1.586, 10.766], [8.309, 8.989, 2.155], [8.332, 5.835, 6.179], [1.028, 6.521, 9.99], [1.95, 7.525, 3.186], [10.233, 7.313, 2.55], [6.13, 9.555, 0.752], [6.528, 7.621, 6.257], [8.314, 6.702, 0.62], [1.77, 0.581, 7.054], [7.468, 9.216, 9.709], [0.859, 9.889, 1.624], [1.12, 4.379, 2.436], [3.26, 4.525, 4.484], [1.284, 3.474, 0.061], [4.873, 0.935, 4.782], [3.358, 3.158, 1.603], [6.982, 3.003, 6.674], [3.142, 2.779, 6.354], [0.301, 6.531, 7.439], [5.541, 10.586, 9.664], [2.737, 8.186, 0.076], [9.573, 5.618, 9.351], [7.819, 0.998, 8.254], [8.668, 7.924, 7.84], [2.916, 8.85, 8.403], [7.609, 0.599, 1.678], [7.289, 5.501, 8.89], [9.57, 2.145, 6.654], [3.609, 6.264, 9.264], [0.077, 6.45, 4.797], [8.627, 3.518, 8.699], [9.589, 0.052, 4.268], [5.848, 5.333, 1.702], [4.801, 5.445, 6.609], [4.178, 0.7, 2.213], [3.276, 10.655, 10.429], [7.769, 5.877, 3.322], [10.035, 8.458, 0.196], [0.916, 9.826, 9.852], [10.865, 1.866, 9.409], [8.367, 3.102, 1.14], [2.764, 5.615, 0.798], [10.022, 3.671, 4.058], [4.192, 0.771, 7.7], [9.962, 10.228, 6.8], [8.814, 8.439, 5.262], [0.75, 4.275, 8.594], [0.265, 9.031, 4.52], [5.902, 2.625, 1.91], [1.195, 4.515, 6.018], [9.87, 0.125, 0.454], [1.456, 2.551, 4.275], [2.507, 2.402, 8.889], [2.463, 6.92, 5.965]], "Si": [[2.178, 4.183, 1.223], [7.435, 2.154, 2.12], [4.688, 10.836, 3.563], [9.174, 7.809, 1.42], [1.063, 6.121, 6.076], [4.599, 5.212, 5.043], [0.427, 7.625, 3.682], [1.115, 2.974, 9.461], [10.883, 9.842, 0.24], [2.475, 9.369, 9.837], [8.245, 2.407, 7.561], [7.072, 10.018, 1.998], [8.16, 7.444, 6.394], [2.242, 3.545, 5.275], [6.193, 5.582, 3.22], [2.61, 6.587, 10.441], [2.892, 1.679, 7.501], [9.872, 9.695, 5.267], [4.496, 2.054, 1.393], [0.192, 5.755, 8.854], [0.36, 3.16, 3.197]], "Zn": [[6.016, 0.562, 7.813], [3.244, 10.065, 6.94], [7.672, 4.977, 1.169], [10.504, 0.129, 2.568], [8.293, 9.887, 7.949], [9.899, 2.027, 0.297], [2.515, 9.038, 2.063], [6.118, 2.359, 4.936], [9.247, 1.949, 4.775], [3.68, 7.024, 7.55], [3.495, 7.908, 4.522], [10.83, 0.86, 7.604], [9.164, 5.31, 4.503], [8.083, 7.314, 9.62], [6.642, 4.992, 7.081]]}}, "run_times": ["melt and quench on the learned potential PET-MAD-S 1.6, 5 runs (100 to 103 atoms): 7,271 to 8,319 s each on 4 vCPUs (AMD EPYC).", "r²SCAN+rVV10 relaxation in VASP, 6 runs (98 to 103 atoms): 591 to 2,448 s each on 16 vCPUs (AMD EPYC).", "r²SCAN response to a field in VASP, 4 runs (98 to 103 atoms): 847 to 2,082 s each on 16 vCPUs (AMD EPYC, Intel Xeon).", "r²SCAN+rVV10 force constants in VASP, 4 runs (98 to 103 atoms): 903 to 1,149 s each on 16 vCPUs (AMD EPYC, Intel Xeon).", "r²SCAN+rVV10 elastic constants in VASP, 6 runs (98 to 103 atoms): 1,587 to 2,185 s each on 16 vCPUs (AMD EPYC, Intel Xeon).", "HSE06 levels in VASP, 4 runs (98 to 103 atoms): 134 to 297 s each on 16 vCPUs (AMD EPYC, Intel Xeon).", "r²SCAN optical spectrum in VASP, 4 runs (98 to 103 atoms): 550 to 1,026 s each on 16 vCPUs (AMD EPYC, Intel Xeon).", "melt and quench on the learned potential PET-MAD-S 1.6 (98 atoms): 2,385 s on 16 vCPUs (AMD EPYC).", "r²SCAN response to a field in VASP (again, by damped steps, as the Born charges had missed their sum rule) (98 atoms): 2,006 s on 16 vCPUs (AMD EPYC)."]}